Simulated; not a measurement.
{"formula": "WNi5Ir6", "space_group": "Immm", "property": "Bader charges", "method": {"name": "r²SCAN, with Bader's analysis of the density", "program": "our DFT code", "known_error": "In our tests on over 100 crystals, our DFT code's and VASP's mean charges of an element differed by 0.01 e in the median, and by about 0.3 e at most, in perchlorates, where our DFT code's match a calculation with all the electrons."}, "notes": ["Sites are numbered by element in the order of the structure's list, and are given only where an element's atoms differ by 0.05 e or more.", "A Bader charge is not an oxidation state: in a salt it's usually smaller, and in an alloy it also counts how the atoms share the space.", "Our own script averages the atoms' charges, and gives any maximum of the density on a bond between two like atoms of a non-metal or metalloid to those atoms.", "Electrons between the atoms, as in an electride, count as an atom's unless the density has a maximum there.", "The values leave out spin–orbit coupling.", "The remaining notes are on the crystal's structure and ground state.", "r²SCAN can give a metal moments that are too large, or that the real one lacks, and can choose the wrong order."], "caution": "The crystal's structure or ground state is in some doubt; see the notes after the results.", "structure": {"cell": {"a": 3.809, "b": 7.124, "c": 11.405}, "sites": [["W", "2a", 0, 0, 0], ["Ni", "2d", 0.5, 0, 0.5], ["Ni", "4i", 0, 0, 0.3326], ["Ni", "4j", 0.5, 0, 0.1597], ["Ir", "4h", 0, 0.2422, 0.5], ["Ir", "8l", 0, 0.2525, 0.1688]], "relaxed_in": "r²SCAN", "starting_structure": "a calculated one from the Alexandria database"}, "values": {"mean_charges_e": {"W": 1.3, "Ni": 0.26, "Ir": -0.43}, "charges_of_unlike_sites_e": {"Ni1": 0.33, "Ni2": 0.29, "Ni3": 0.2, "Ir1": -0.47, "Ir2": -0.42}, "mean_basin_volumes_Å3": {"W": 11.7, "Ni": 9.7, "Ir": 15.7}}, "ground_state": {"method": "r²SCAN", "program": "our DFT code", "energy_above_hull_meV_per_atom": 79, "magnetic_order": "ferrimagnetic", "kind_of_order_is_decided_in_this_method": false}, "notes_on_the_results": {"notes": ["The remaining notes are on the crystal's structure and ground state.", "The magnetic order is undecided, since the lowest states are too close to rank with confidence."]}, "run_times": {"this_property": ["Our DFT code, r²SCAN single point with Bader charges (12 atoms, 540 k-points, spin-polarised): 2.0 min on 16 vCPUs (Intel Xeon)."]}}